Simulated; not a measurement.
{"material": "amorphous Er₀.₅Si₀.₅O₁.₂₇N₀.₃₂ on monolayer MoS₂", "family": "amorphous insulators on monolayer channels", "design": {"channel": "MoS2", "host": "Er", "guest": "Si", "share": 0.5, "nitrogen": 0.2}, "what": "one cell of amorphous Er₀.₅Si₀.₅O₁.₂₇N₀.₃₂", "formula": "Er21N13O54Si21", "method": "Quenched from the melt with the learned potential PET-MAD, which also gave the vibrations, and relaxed with its cell in r²SCAN (our DFT code). The gap with vibrations is from one snapshot, so its difference from the gap at rest is noisy. A gap is at Γ. It passes over one filled level for every 20 anions, and up to as many empty ones that are spread over fewer than ten atoms. The optical permittivity is from r²SCAN in VASP.", "check_against_measurements": {"summary": "This method failed its check, against 20 barriers for holes by photoemission on MoS₂ and WS₂ of one or more layers. A change of insulator was 1.31 eV off (root mean square), where 0.5 was allowed and predicting no change gives 1.28. The values were 1.0 eV off, and the worst, one each of TiO₂ and ZnO, 2.5 eV. Three changes of channel on silica were 0.95 eV off, against 0.57. Six conduction edges by internal photoemission were from 0.4 eV too low to 1.4 eV too high. These figures are from before hydrogen was tethered to the anions in the melt. The channel's gap, which the barrier for electrons subtracts, is unchecked, as are the density, the permittivity and the bonds.", "properties": {}}, "known_limit": "Where our DFT code holds a lanthanide's 4f shell in the core, it uses pslibrary's PAW files with an added f projector. That projector was set by agreement with VASP, so a repeat in VASP isn't wholly independent.", "caveats": ["The learned potential treated Er as Y. DFT has Er with its 4f shell in the core, so the edges leave out any 4f levels.", "By our own rule, a cell is partly crystallised if its cations' strongest Bragg peak is over half a perfect crystal's. Glassy ones have 0.15 to 0.4 of it, and some lie between.", "The hybrid's gaps of these glasses can miss those of real films by about 2 eV either way. Silica's is 9.9 eV against a measured 8.9 (Afanas'ev and Stesmans, 2000)."], "quench_ps": 13.8, "partly_crystallised": false, "density_g_cm3": 5.78, "optical_permittivity_zz": 3.252, "gap_ev": {"r2scan": 3.604, "hse06": 4.489, "dielectric_dependent_pbe0": 5.714, "dielectric_dependent_pbe0_with_vibrations": 5.57}, "cations": {"Er": {"anions_around": 6.524, "median_bond_angstrom": 2.297}, "Si": {"anions_around": 4.048, "median_bond_angstrom": 1.659}}, "largest_force_left_ev_angstrom": 0.043, "structure_from_learned_potential": {"lattice_angstrom": [[11.494, 0.0, 0.0], [0.0, 11.494, 0.0], [0.0, 0.0, 11.494]], "sites_fractional": [["Si", 0.6946, 0.5126, 0.8642], ["O", 0.1284, 0.8254, 0.4127], ["N", 0.6569, 0.0748, 0.5439], ["Si", 0.2506, 0.8628, 0.9465], ["Er", 0.449, 0.28, 0.8551], ["Si", 0.1838, 0.4526, 0.7412], ["O", 0.7321, 0.3089, 0.4114], ["Er", 0.2169, 0.3406, 0.4894], ["Er", 0.472, 0.1111, 0.5639], ["O", 0.4046, 0.8493, 0.1901], ["Er", 0.7, 0.2892, 0.6056], ["N", 0.466, 0.6406, 0.0011], ["Si", 0.064, 0.0062, 0.8799], ["Er", 0.2425, 0.7628, 0.2313], ["Er", 0.5337, 0.4709, 0.0931], ["Er", 0.4736, 0.4676, 0.642], ["Si", 0.7306, 0.7536, 0.769], ["Si", 0.2952, 0.6988, 0.743], ["Er", 0.0955, 0.5013, 0.228], ["O", 0.1338, 0.4864, 0.6141], ["O", 0.5909, 0.9034, 0.2592], ["O", 0.3448, 0.7433, 0.4066], ["O", 0.3708, 0.3953, 0.9979], ["Si", 0.3001, 0.0466, 0.0339], ["O", 0.2208, 0.7555, 0.031], ["O", 0.763, 0.2243, 0.8004], ["Er", 0.9353, 0.2881, 0.4347], ["O", 0.0814, 0.3866, 0.3751], ["O", 0.7783, 0.4882, 0.2836], ["N", 0.3007, 0.0457, 0.1857], ["N", 0.0236, 0.7042, 0.2611], ["O", 0.8686, 0.2818, 0.2386], ["O", 0.7131, 0.4714, 0.0005], ["O", 0.3048, 0.3777, 0.7361], ["Si", 0.7455, 0.3475, 0.2759], ["O", 0.9709, 0.6673, 0.5079], ["O", 0.8894, 0.1134, 0.475], ["N", 0.5117, 0.28, 0.6525], ["O", 0.129, 0.4547, 0.0452], ["Er", 0.9444, 0.5462, 0.656], ["O", 0.8151, 0.91, 0.4863], ["O", 0.8129, 0.4702, 0.8027], ["N", 0.4443, 0.6853, 0.7486], ["Si", 0.1944, 0.1342, 0.2451], ["Si", 0.5141, 0.7972, 0.6656], ["O", 0.3495, 0.512, 0.4999], ["N", 0.1706, 0.9866, 0.9821], ["Si", 0.5167, 0.6217, 0.8672], ["O", 0.7249, 0.6663, 0.4109], ["Er", 0.7441, 0.2812, 0.981], ["O", 0.1376, 0.2137, 0.1366], ["O", 0.0497, 0.8674, 0.846], ["Er", 0.9594, 0.4812, 0.9493], ["O", 0.4361, 0.909, 0.6286], ["O", 0.429, 0.9933, 0.3895], ["Si", 0.675, 0.6381, 0.5429], ["N", 0.1015, 0.1063, 0.7788], ["O", 0.79, 0.7116, 0.1972], ["O", 0.2357, 0.5829, 0.8008], ["O", 0.6435, 0.3342, 0.1801], ["N", 0.5508, 0.4707, 0.8358], ["O", 0.6275, 0.8501, 0.7378], ["Er", 0.9533, 0.2433, 0.754], ["O", 0.9405, 0.0491, 0.9398], ["O", 0.1679, 0.6078, 0.4081], ["O", 0.6488, 0.5014, 0.5692], ["O", 0.8877, 0.3633, 0.6043], ["O", 0.5791, 0.1739, 0.9605], ["Er", 0.2784, 0.5702, 0.0081], ["Si", 0.9517, 0.7743, 0.8888], ["Er", 0.992, 0.9621, 0.4197], ["Si", 0.7192, 0.615, 0.2781], ["N", 0.5641, 0.7318, 0.5468], ["O", 0.8526, 0.0468, 0.6845], ["Er", 0.2823, 0.9057, 0.5112], ["Si", 0.6148, 0.0741, 0.0602], ["O", 0.7705, 0.6784, 0.6482], ["Er", 0.6254, 0.8904, 0.4357], ["O", 0.5931, 0.6133, 0.2154], ["Er", 0.9484, 0.1462, 0.1206], ["O", 0.2654, 0.5834, 0.1942], ["O", 0.374, 0.9324, 0.979], ["O", 0.2412, 0.2034, 0.3578], ["Er", 0.565, 0.7886, 0.1029], ["Si", 0.797, 0.0363, 0.5559], ["O", 0.2601, 0.7105, 0.6047], ["Er", 0.7652, 0.0124, 0.8516], ["O", 0.3268, 0.164, 0.9596], ["N", 0.6632, 0.6581, 0.8584], ["O", 0.2872, 0.1079, 0.6093], ["O", 0.7523, 0.1153, 0.0825], ["O", 0.5181, 0.0785, 0.1623], ["O", 0.065, 0.066, 0.2751], ["O", 0.0885, 0.2258, 0.5819], ["Si", 0.9253, 0.6909, 0.1521], ["O", 0.938, 0.5546, 0.1203], ["O", 0.9477, 0.7671, 0.0343], ["O", 0.936, 0.2858, 0.9844], ["Si", 0.2893, 0.6365, 0.4781], ["Si", 0.0561, 0.6997, 0.4051], ["Er", 0.1793, 0.2918, 0.9672], ["N", 0.8291, 0.8299, 0.8364], ["O", 0.6304, 0.947, 0.9996], ["O", 0.111, 0.9919, 0.562], ["Si", 0.1479, 0.107, 0.6391], ["O", 0.2628, 0.8157, 0.8117], ["N", 0.0765, 0.3926, 0.8172], ["O", 0.9799, 0.6448, 0.8362], ["Si", 0.4463, 0.9787, 0.2436]]}, "structure_after_r2scan": {"lattice_angstrom": [[11.685, -0.136, -0.102], [-0.136, 11.352, 0.115], [-0.102, 0.115, 11.154]], "sites_fractional": [["Si", 0.691, 0.5125, 0.8689], ["O", 0.132, 0.8328, 0.4077], ["N", 0.6573, 0.0823, 0.5506], ["Si", 0.252, 0.8637, 0.9405], ["Er", 0.4454, 0.2818, 0.8537], ["Si", 0.1834, 0.4539, 0.7389], ["O", 0.74, 0.3069, 0.4197], ["Er", 0.2133, 0.3456, 0.4856], ["Er", 0.4731, 0.1107, 0.5662], ["O", 0.406, 0.8485, 0.188], ["Er", 0.699, 0.2894, 0.6143], ["N", 0.4668, 0.6375, 0.0057], ["Si", 0.0652, 0.006, 0.8817], ["Er", 0.2404, 0.7737, 0.2267], ["Er", 0.5345, 0.4645, 0.0977], ["Er", 0.4746, 0.4652, 0.6368], ["Si", 0.7306, 0.7539, 0.7665], ["Si", 0.2961, 0.6994, 0.7427], ["Er", 0.0949, 0.5095, 0.2289], ["O", 0.1276, 0.4898, 0.6106], ["O", 0.5895, 0.9045, 0.2639], ["O", 0.3417, 0.7515, 0.4014], ["O", 0.3662, 0.3943, 0.0009], ["Si", 0.2985, 0.0458, 0.0357], ["O", 0.2239, 0.7512, 0.0246], ["O", 0.764, 0.2181, 0.8022], ["Er", 0.9353, 0.2878, 0.4403], ["O", 0.0778, 0.3849, 0.3703], ["O", 0.7812, 0.4853, 0.2807], ["N", 0.2979, 0.0408, 0.1919], ["N", 0.0258, 0.7059, 0.2569], ["O", 0.8645, 0.2773, 0.2382], ["O", 0.7024, 0.4691, 0.0099], ["O", 0.3033, 0.3827, 0.728], ["Si", 0.7463, 0.3429, 0.2787], ["O", 0.9746, 0.6789, 0.5102], ["O", 0.8897, 0.1101, 0.468], ["N", 0.5104, 0.2795, 0.6538], ["O", 0.1323, 0.4552, 0.0502], ["Er", 0.9444, 0.5473, 0.6532], ["O", 0.8044, 0.9112, 0.4924], ["O", 0.8078, 0.4666, 0.8127], ["N", 0.4415, 0.6847, 0.7492], ["Si", 0.1913, 0.1294, 0.2484], ["Si", 0.5152, 0.7921, 0.662], ["O", 0.3475, 0.5136, 0.4953], ["N", 0.1715, 0.9806, 0.9839], ["Si", 0.5163, 0.6193, 0.8694], ["O", 0.7314, 0.662, 0.4105], ["Er", 0.7429, 0.2844, 0.9784], ["O", 0.1351, 0.2047, 0.1313], ["O", 0.0493, 0.8699, 0.8349], ["Er", 0.9687, 0.4774, 0.9467], ["O", 0.4423, 0.9062, 0.6203], ["O", 0.4328, 0.9981, 0.3933], ["Si", 0.6755, 0.6343, 0.5415], ["N", 0.104, 0.1124, 0.7828], ["O", 0.7946, 0.7094, 0.1903], ["O", 0.2342, 0.5838, 0.8052], ["O", 0.6392, 0.3261, 0.1877], ["N", 0.5477, 0.4683, 0.8377], ["O", 0.6295, 0.8495, 0.7314], ["Er", 0.9536, 0.2385, 0.7624], ["O", 0.9448, 0.0483, 0.9432], ["O", 0.165, 0.61, 0.409], ["O", 0.6478, 0.4954, 0.5705], ["O", 0.8905, 0.3608, 0.6114], ["O", 0.5761, 0.1818, 0.9573], ["Er", 0.2834, 0.57, 0.0166], ["Si", 0.9528, 0.7744, 0.8797], ["Er", 0.987, 0.9559, 0.4304], ["Si", 0.7236, 0.6124, 0.2751], ["N", 0.5644, 0.7237, 0.5436], ["O", 0.858, 0.0544, 0.6872], ["Er", 0.2802, 0.9104, 0.5127], ["Si", 0.6112, 0.0748, 0.0545], ["O", 0.7718, 0.6752, 0.6481], ["Er", 0.6195, 0.8977, 0.4451], ["O", 0.5966, 0.6106, 0.2154], ["Er", 0.9473, 0.1504, 0.1223], ["O", 0.263, 0.5918, 0.2011], ["O", 0.3723, 0.9366, 0.9756], ["O", 0.2418, 0.2071, 0.3576], ["Er", 0.5604, 0.7877, 0.1073], ["Si", 0.7952, 0.0415, 0.5572], ["O", 0.2606, 0.7121, 0.601], ["Er", 0.7713, 0.0131, 0.8581], ["O", 0.3263, 0.1656, 0.9597], ["N", 0.6608, 0.6583, 0.8589], ["O", 0.289, 0.1001, 0.6123], ["O", 0.7506, 0.1122, 0.073], ["O", 0.5149, 0.0781, 0.1571], ["O", 0.0639, 0.0618, 0.2832], ["O", 0.0934, 0.2259, 0.5768], ["Si", 0.927, 0.6891, 0.1473], ["O", 0.9395, 0.5518, 0.1159], ["O", 0.9543, 0.768, 0.0281], ["O", 0.9291, 0.2868, 0.982], ["Si", 0.2895, 0.6395, 0.4733], ["Si", 0.0598, 0.705, 0.4038], ["Er", 0.1904, 0.2966, 0.9715], ["N", 0.8304, 0.8318, 0.8328], ["O", 0.6241, 0.9462, 0.9943], ["O", 0.1102, 0.9891, 0.567], ["Si", 0.151, 0.1074, 0.641], ["O", 0.2632, 0.8213, 0.8016], ["N", 0.0817, 0.3882, 0.8198], ["O", 0.9775, 0.6431, 0.828], ["Si", 0.4467, 0.9783, 0.2451]]}, "run_times": ["r²SCAN and HSE06 on the channel in our DFT code, 2 runs (3 to 12 atoms): 8 to 30 s each on 16 vCPUs (AMD EPYC, Intel Xeon).", "melt, quench and vibrations of the glass with PET-MAD, 6 runs (109 atoms): 1,514 to 2,383 s each on 4 vCPUs (AMD EPYC).", "r²SCAN relaxation of the glass in our DFT code, 6 runs (109 atoms): 130 to 353 s each on 16 vCPUs (AMD EPYC).", "levels of the glass in our DFT code, once with HSE06 and twice with dielectric-dependent PBE0, 6 runs (109 atoms): 195 to 494 s each on 16 vCPUs (AMD EPYC).", "melt and quench of the film with PET-MAD, 16 runs (131 atoms): 1,074 to 2,327 s each on 4 vCPUs (AMD EPYC, Intel Xeon).", "relaxation of the sheet on the film with PET-MAD and D3, 16 runs (167 atoms): 267 to 628 s each on 4 vCPUs (AMD EPYC, Intel Xeon).", "r²SCAN+rVV10 relaxation of the stack in our DFT code, 16 runs (167 atoms): 68 to 155 s each on 16 vCPUs (AMD EPYC, Intel Xeon)."]}